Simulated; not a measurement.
{"formula": "K2FeF5", "space_group": "Pnma", "property": "magnetic ordering temperature, exchange couplings and magnons", "method": {"name": "r²SCAN+U (U = 2.5 eV on Fe) fit to collinear orders' energies, with a classical Monte Carlo", "program": "The DFT code and UppASD 6.0.2", "known_error": "On oxides and fluorides with a U it was mostly too low, and came within a quarter of the measured ordering temperature for 7 of 9 in our first test but only 1 of 11 in a second, where it gave 0.1 to 2 times the measured one, and it was far too high for a ferromagnetic iodide."}, "notes": ["The couplings are from the energies of collinear orders, with the relaxed crystal held. 15 runs were made, in cells of up to 64 atoms. The k-meshes have 12 to 24 points.", "The magnons are from linear spin-wave theory without anisotropy.", "The Curie–Weiss temperature is much rougher than an ordering temperature, and can have the wrong sign where couplings compete.", "A coupling's neighbours are the number of such pairs that an atom of its first site has, on average.", "With the same couplings, quantum spins S would have mean-field and Curie–Weiss temperatures (S + 1)/S times as large as these classical ones.", "With a U the couplings and magnons may still be too strong. Classical spins order too low, which can hide that in the temperature.", "The remaining notes are on the crystal's structure and ground state.", "In our tests on five chlorides and bromides, the gap in r²SCAN with a U was up to 1.5 eV too narrow. We have tested no fluoride, whose gap may be several eV too narrow.", "r²SCAN+U can choose the wrong magnetic order, or give one to a crystal that really has none."], "caution": "Some of these results are doubtful; see the notes after them.", "values": {"neel_temperature_K": 8.5, "mean_field_temperature_K": 138, "curie_weiss_temperature_K": -142, "model_keeps_the_order": true, "magnon_bandwidth_meV": 14, "fastest_magnon_speed_km_per_s": 6.0, "slowest_magnon_speed_km_per_s": 0.3, "mean_spins_with_what_they_induce_μB": {"Fe": 5.0}, "chief_couplings": [{"pair": "Fe–Fe", "distance_Å": 4.06, "neighbours": 2, "spins": "opposed", "J_meV": -18.0}, {"pair": "Fe–Fe", "distance_Å": 5.66, "neighbours": 2, "spins": "parallel", "J_meV": -0.28}, {"pair": "Fe–Fe", "distance_Å": 5.66, "neighbours": 2, "spins": "opposed", "J_meV": -0.02}, {"pair": "Fe–Fe", "distance_Å": 5.76, "neighbours": 2, "spins": "opposed", "J_meV": -0.04}, {"pair": "Fe–Fe", "distance_Å": 6.52, "neighbours": 4, "spins": "parallel", "J_meV": 0.0}]}, "measured": ["Measured on K2FeF5 (Pna21): Curie-Weiss temperature -125 K (powder, Curie-Weiss fit above 200 K).", "Measured on K2FeF5 (Pna21): Curie-Weiss temperature -125 K (approximate value).", "Measured on K2FeF5 (Pna21): Néel temperature 6.95 K (Mössbauer)."], "structure": {"cell": {"a": 7.326, "b": 5.662, "c": 11.519}, "sites": [["K", "4c", 0.0171, 0.25, 0.223], ["K", "4c", 0.3417, 0.25, 0.9152], ["Fe", "4c", 0.3279, 0.25, 0.5632], ["F", "4a", 0, 0, 0], ["F", "4c", 0.2197, 0.25, 0.4098], ["F", "4c", 0.4761, 0.25, 0.6981], ["F", "8d", 0.1743, 0.0031, 0.6151]], "relaxed_in": "r²SCAN+U (U = 2.5 eV on Fe)", "starting_structure": "a measured one from the Crystallography Open Database"}, "ground_state": {"method": "r²SCAN+U", "program": "dft", "energy_above_hull_meV_per_atom": 0, "magnetic_order": "antiferromagnetic"}, "notes_on_the_results": {"notes": ["They are fitted to E = −Σ J e·e over pairs of unit vectors, so a positive J favours parallel spins. There are 7 couplings, out to 8.0 Å, which take in those of longer bonds. Of the couplings, 2 are too small to tell from none, and taken as none. The fit misses the energies by 0.00 meV per spin, where those energies span 36 meV per spin.", "All of one atom's couplings add up to: Fe +35.6 meV. In such a sum each counts as positive where it favours this order. In the model, parallel spins lie 36 meV per spin above this order, with the structure held.", "In the model this order is stable against every small turn, so no spiral, canting or other order lies lower.", "In one direction its order has next to no stiffness, since its layers or chains are hardly coupled or since couplings cancel, and a lone layer or chain of such spins never quite orders. So the Monte Carlo's figure is only an estimate: the temperature at which the order spreads across the finite sample that was simulated, or across one of its layers. Whether and where the real crystal orders would depend on its anisotropy and on quantum fluctuations, which are left out."]}, "run_times": {"this_property": ["r²SCAN+U single point, 3 runs (32 atoms, 24 k-points, spin-polarised): 28 to 32 s each on 4 vCPUs (AMD EPYC), summing to 92 s.", "r²SCAN+U single point, 12 runs (spin-polarised): from 14 s (32 atoms, 24 k-points) to 28 s (64 atoms, 16 k-points) on 16 vCPUs (AMD EPYC), summing to 4.2 min.", "UppASD, classical Heisenberg Monte Carlo temperature scan with the model's ground state and spin waves, 2 runs (4 spins and 24 couplings per cell, supercells of some thousands of spins): 53 s to 3.3 min each on 16 vCPUs (AMD EPYC).", "Together these used 2.3 vCPU-hours."]}}